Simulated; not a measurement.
{"formula": "Ir2Al5", "space_group": "P6_3/mmc", "property": "surface energy and work function", "of": {"face": "(1 0 -1 0)", "terminations": ["2 Al, with Al at 0.35 Å beneath it as cut", "Al, with 2 Ir at 0.56 Å beneath it as cut"]}, "method": {"name": "r²SCAN on a slab", "program": "dft", "known_error": "In our r²SCAN tests, work functions were 0.2 eV too low on average and up to 0.7 (37 faces of 16 crystals), and five elements' mean surface energies within 21% of measurement; compounds' are untested."}, "notes": ["The surface stress is rough: in our test on one face of a metal, it went from 0.8 to 1.9 N/m with the mesh and the thickness.", "The cut breaks 28.8 Al–Al (2.66 to 2.80 Å) and 25.6 Ir–Al (2.65 to 2.74 Å) bonds per nm², for the two new faces together.", "The slab's two sides differ, so its energy and stress are their means, and any pair of numbers is in the order of the terminations.", "The slab is bare and stoichiometric. A learned potential (PET-OMat) chose its cut and starting positions, from which r²SCAN relaxed it, with its middle held. A reconstruction may have been missed, and no other thickness was tried.", "The values leave out spin–orbit coupling."], "values": {"mean_surface_energy_J_per_m2": 1.62, "work_function_eV": [4.03, 4.33], "mean_tensile_surface_stress_averaged_over_directions_N_per_m": 2.4, "outer_atoms_move_out_from_slab_middle_A": [{"Al": -0.07}, {"Al": -0.32}]}, "structure": {"cell": {"a": 7.978, "c": 7.836}, "sites": [["Ir", "2c", "1/3", "2/3", 0.25], ["Ir", "6h", 0.8683, 0.7366, 0.25], ["Al", "2a", 0, 0, 0], ["Al", "6h", 0.5252, 0.0504, 0.25], ["Al", "12k", 0.1891, 0.3782, 0.0636]], "relaxed_in": "r²SCAN", "starting_structure": "a guess, made by putting other elements into another crystal's structure, and relaxing or resizing it with learned potentials", "slab": {"atoms": 56, "thickness_A": 13.8, "surface_cell": {"a": 7.84, "b": 7.98, "gamma": 90.0}}}, "ground_state": {"method": "r²SCAN", "program": "dft", "energy_above_hull_meV_per_atom": 0, "magnetic_order": "none"}, "notes_on_the_results": {"notes": ["Another cut of this face gives 1.56 J/m²."]}, "run_times": {"this_property": ["The learned potential PET-OMat, first guess at the structure, which DFT may not use (28 atoms): 13 s on 4 vCPUs (AMD EPYC).", "The learned potential PET-OMat, screening and relaxations of candidate slabs, 4 runs: from 2.1 min (at most 112 atoms, 1 face) to 5.4 min (at most 112 atoms, 9 faces) on 16 vCPUs (AMD EPYC), summing to 13 min.", "r²SCAN relaxation in a fixed cell, 6 runs (cell with vacuum): from 49 s (56 atoms, 25 k-points, 6 steps) to 8.0 min (112 atoms, 12 k-points, 8 steps) on 16 vCPUs, summing to 15 min.", "r²SCAN single point, 11 runs: from 20 s (28 atoms, 441 k-points) to 4.4 min (112 atoms, 20 k-points, cell with vacuum) on 16 vCPUs, summing to 23 min.", "Together these used 14 vCPU-hours.", "These runs were for 6 cuts of its faces together."]}}